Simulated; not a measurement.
{"material": "amorphous In₂₀As₉Te₇₁", "family": "selector and phase-change alloys", "design": {"base": "Te", "second": "As", "second_percent": 9, "third": "In", "third_percent": 20, "fourth": null, "fourth_percent": 0}, "nominal_atomic_percent": {"As": 9.0, "In": 20.0, "Te": 71.0}, "method": "One cell of this glass, which learned potentials quenched from the melt and DFT then relaxed. One cell's values scatter about the glass's. The melts were cooled under a load, which was chosen to bring six trial glasses near their measured densities. So fast a quench leaves more disorder than a real glass has, and the composition may really crystallise or unmix. VASP then calculated the cells in r²SCAN+rVV10 at one k-point, without spin. A cell counts as relaxed if no force is over 0.15 eV/Å. A learned potential proposes how the ions follow a strain or a field, and directions in which it slides are pinned. That can leave one cell's modulus a fifth too high. The moduli are Voigt's averages, an upper bound. Neighbours are counted within 0.4 Å of the sum of their covalent radii but not across four-membered rings, and their means are over the atoms. The mean bond length averages each kind of bond's median. The formation energy is from the elements' crystals and molecules, whose runs had their own cutoff and k-meshes, with no correction. The electrons' responses are plain r²SCAN's. The spectrum is of independent electrons on a finer mesh, with the empty bands raised by HSE06's shift. Tauc's line is fitted where α is 100,000 to 400,000 per cm. The index is at 1550 nm, from that spectrum alone. The index leaves out the defects' absorption, below the Tauc gap or under 0.25 eV in r²SCAN. A nearly gapless cell's index can be a fifth from the others'.", "check_against_measurements": {"summary": "Against measurements on chalcogenide films and glasses, this method's mean error, and its root-mean-square error in a change, were: density 3% low and 4% (32 cases, and 1 with no value); Young's modulus 14% low and 20% (32 cases); index 7% high and 11% (18 cases); dielectric constant κ 4% high and 24% (8 cases, and 2 with no value); Tauc gap 22% low and 29% (27 cases). Over amorphous materials of all sorts, they were 1% high and 2% for 50 bond lengths, and 1% high and 13% for 53 coordination numbers. Between like materials the Tauc gap did no better than predicting no change. There were too few cases to judge dielectric constant κ. No formation energy or thermal conductivity was compared.", "properties": {"density": {"bar": "met", "least_change_taken_as_resolved": "10%"}, "Young's modulus": {"bar": "missed, with an error in a change of 20%, against a bar of 13% and 44% for predicting no change", "least_change_taken_as_resolved": "22%"}, "refractive index": {"bar": "missed, with an error in a change of 11%, against a bar of 3.5% and 22% for predicting no change", "least_change_taken_as_resolved": "13%"}, "mean bond length": {"bar": "missed, with an error in a change of 2.7% among films, against a bar of 2% and 22% for predicting no change", "least_change_taken_as_resolved": "4%"}, "mean coordination number": {"bar": "missed, with an error in a change of 13% (15% among films), against a bar of 10% and 69% for predicting no change", "least_change_taken_as_resolved": "17%"}}, "failed": {"Tauc gap, between like materials": "an error in a change of 29%, against a bar of 9% and 24% for predicting no change"}}, "atoms_in_the_cell": {"As": 9, "In": 19, "Te": 69}, "density_g_per_cm3": 5.802, "youngs_modulus_gpa": 23.567, "mean_coordination": 2.907, "mean_bond_length_angstrom": 2.848, "formation_energy_ev_per_atom": -0.108, "refractive_index": 4.4, "tauc_gap_ev": 0.743, "bulk_modulus_gpa": 18.445, "shear_modulus_gpa": 9.156, "hse06_gap_between_levels_at_gamma_ev": 0.699, "failures": ["It gave no response to a field. The electrons didn't reach self-consistency."], "structure_from_the_learned_potential": {"cubic_cell_side_angstrom": 14.772, "positions_angstrom": {"As": [[10.133, 0.286, 12.641], [1.046, 2.822, 12.771], [4.676, 1.598, 14.259], [7.248, 6.844, 14.021], [6.238, 9.03, 14.759], [10.365, 0.748, 10.22], [10.392, 4.72, 10.793], [6.854, 10.591, 11.17], [9.204, 12.771, 12.365]], "In": [[13.832, 3.083, 5.832], [13.536, 4.654, 0.431], [0.891, 13.657, 13.975], [12.793, 10.171, 0.211], [10.497, 1.002, 4.294], [1.009, 6.825, 12.612], [2.202, 10.518, 1.115], [13.677, 9.773, 8.484], [10.934, 12.377, 6.707], [6.012, 7.614, 3.311], [9.619, 8.235, 1.947], [10.144, 8.917, 8.716], [4.291, 0.523, 8.572], [11.503, 13.148, 1.079], [7.096, 11.243, 7.218], [2.895, 14.172, 2.654], [3.54, 2.673, 4.979], [3.595, 6.656, 6.371], [6.162, 8.002, 8.871]], "Te": [[4.317, 9.27, 5.465], [6.675, 13.361, 5.388], [10.871, 6.075, 8.05], [5.075, 10.752, 9.211], [11.773, 6.466, 13.736], [10.857, 1.074, 1.336], [4.075, 8.046, 1.169], [6.611, 13.193, 11.995], [11.776, 9.707, 6.384], [13.151, 6.842, 11.159], [1.518, 4.974, 14.722], [13.227, 6.052, 6.534], [2.914, 11.743, 13.265], [0.758, 0.224, 11.311], [0.364, 11.708, 5.54], [0.672, 10.779, 11.573], [4.384, 3.11, 12.119], [9.886, 4.286, 13.46], [13.26, 2.336, 13.48], [7.954, 1.657, 13.227], [9.538, 4.614, 5.396], [8.135, 3.425, 10.356], [1.279, 6.458, 4.702], [12.177, 11.081, 2.814], [9.466, 13.115, 4.402], [0.221, 7.239, 8.554], [1.165, 3.753, 3.868], [13.806, 1.54, 1.491], [12.059, 9.587, 10.807], [7.714, 9.899, 3.06], [5.109, 3.53, 1.221], [12.109, 2.743, 10.291], [5.3, 12.687, 0.091], [7.977, 0.296, 0.938], [0.239, 8.506, 0.277], [0.509, 12.712, 1.927], [7.371, 8.525, 6.41], [8.304, 2.792, 3.7], [4.035, 6.288, 9.13], [7.946, 5.916, 1.609], [12.939, 12.627, 13.452], [0.578, 4.505, 10.78], [2.207, 1.182, 0.416], [3.102, 3.005, 7.841], [10.96, 2.556, 6.689], [8.345, 7.693, 10.542], [12.023, 7.514, 3.139], [5.111, 9.06, 12.384], [5.462, 5.14, 4.912], [3.819, 13.365, 6.589], [0.948, 11.596, 8.288], [4.413, 11.788, 2.618], [12.379, 13.788, 10.156], [12.117, 4.768, 2.834], [1.876, 0.096, 5.236], [4.876, 5.541, 13.706], [7.087, 1.567, 6.689], [6.955, 0.247, 9.197], [7.185, 4.22, 7.815], [13.433, 0.516, 4.394], [8.954, 12.049, 0.151], [3.519, 0.151, 11.275], [1.623, 9.532, 4.39], [2.099, 8.576, 10.641], [12.756, 14.42, 7.385], [5.171, 1.266, 3.158], [9.256, 11.821, 8.906], [0.526, 1.941, 8.045], [10.106, 9.462, 14.128]]}}, "structure_relaxed_by_dft": {"cubic_cell_side_angstrom": 14.944, "positions_angstrom": {"As": [[10.348, 0.08, 12.824], [1.028, 2.941, 13.042], [4.765, 1.649, 14.398], [7.325, 6.784, 13.97], [6.398, 8.992, 14.768], [10.551, 0.542, 10.356], [10.688, 4.633, 10.756], [6.792, 10.88, 11.241], [9.272, 12.777, 12.598]], "In": [[14.079, 3.153, 5.952], [13.642, 4.919, 0.372], [0.905, 13.773, 14.119], [12.987, 10.255, 0.268], [10.616, 1.012, 4.362], [1.036, 6.864, 12.726], [2.17, 10.711, 1.272], [13.801, 9.823, 8.644], [10.958, 12.518, 6.757], [6.214, 7.386, 2.998], [9.726, 8.219, 1.885], [10.175, 9.416, 9.099], [4.159, 0.573, 8.76], [11.733, 13.258, 1.152], [7.062, 11.596, 7.421], [2.887, 14.393, 2.649], [3.595, 2.654, 4.999], [3.672, 6.89, 6.274], [6.186, 8.251, 8.962]], "Te": [[4.266, 9.553, 5.508], [6.692, 13.702, 5.491], [11.104, 6.078, 8.166], [4.969, 11.073, 9.335], [11.766, 6.532, 13.803], [11.129, 1.049, 1.373], [4.195, 8.155, 1.081], [6.705, 13.358, 12.244], [11.711, 9.753, 6.666], [13.307, 6.872, 11.274], [1.509, 5.067, 0.01], [13.439, 6.028, 6.635], [3.031, 11.896, 13.552], [0.746, 0.278, 11.533], [0.163, 11.8, 5.607], [0.748, 10.838, 11.85], [4.485, 3.218, 12.291], [10.078, 4.213, 13.509], [13.473, 2.452, 13.823], [8.223, 1.533, 13.426], [9.622, 4.5, 5.737], [8.454, 3.328, 10.192], [1.316, 6.573, 4.657], [12.242, 11.106, 2.872], [9.468, 13.28, 4.425], [0.221, 7.285, 8.706], [1.214, 3.819, 3.908], [13.992, 1.656, 1.728], [12.267, 9.666, 11.044], [7.733, 9.77, 3.034], [5.194, 3.554, 1.225], [12.306, 2.535, 10.469], [5.397, 12.784, 0.228], [8.193, 0.3, 0.969], [0.284, 8.599, 0.242], [0.449, 12.954, 1.92], [7.222, 8.932, 6.451], [8.477, 2.828, 3.808], [4.155, 6.379, 9.028], [8.145, 5.829, 1.342], [13.061, 12.708, 13.613], [0.529, 4.506, 10.951], [2.292, 1.157, 0.356], [3.13, 3.112, 7.885], [11.066, 2.357, 6.95], [8.481, 7.715, 10.483], [12.049, 7.513, 3.232], [5.137, 9.225, 12.473], [5.597, 5.309, 4.898], [3.796, 13.567, 6.707], [0.852, 11.707, 8.283], [4.43, 12.011, 2.743], [12.589, 13.798, 10.164], [12.306, 4.776, 2.807], [1.975, 0.16, 5.285], [4.892, 5.619, 13.781], [7.097, 1.575, 6.701], [6.888, 0.404, 9.236], [7.429, 4.382, 7.82], [13.508, 0.661, 4.492], [9.135, 12.152, 0.241], [3.489, 0.121, 11.459], [1.548, 9.676, 4.395], [2.107, 8.691, 10.764], [12.855, 14.53, 7.413], [5.264, 1.33, 3.094], [9.267, 12.221, 9.061], [0.606, 1.957, 8.125], [10.285, 9.578, 14.329]]}}, "run_times": ["melt and quench on a learned NEP in LAMMPS, and an anneal on PET-MAD-S 1.6, 6 runs (97 to 103 atoms): 1,175 to 1,326 s each on 4 vCPUs (AMD EPYC).", "r²SCAN+rVV10 relaxation in VASP, 6 runs (97 to 103 atoms): 598 to 2,977 s each on 16 vCPUs (AMD EPYC, Intel Xeon).", "r²SCAN response to a field in VASP, 3 runs (97 to 103 atoms): 1,366 to 7,911 s each on 16 vCPUs (AMD EPYC, Intel Xeon).", "r²SCAN+rVV10 elastic constants in VASP, 6 runs (97 to 103 atoms): 883 to 1,308 s each on 16 vCPUs (AMD EPYC, Intel Xeon).", "HSE06 levels in VASP, 4 runs (97 to 103 atoms): 171 to 351 s each on 16 vCPUs (AMD EPYC, Intel Xeon).", "r²SCAN optical spectrum in VASP, 4 runs (97 to 103 atoms): 504 to 652 s each on 16 vCPUs (AMD EPYC).", "r²SCAN+rVV10 force constants in VASP, 2 runs (103 atoms): 564 to 965 s each on 16 vCPUs (AMD EPYC).", "r²SCAN response to a field in VASP, with no result: 14,255 s on 16 vCPUs (AMD EPYC)."]}